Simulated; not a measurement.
{"property": "formation energy and charge levels of a defect in a 2D semiconductor or insulator", "host": "monolayer SnSe (puckered)", "formula": "SnSe", "defect": "N on a site of Se", "symbol": "N_Se", "series": ["Atoms on a site of Se, in monolayer SnSe, with what is put in changing", "Monolayers with N on the site of an anion, with the host changing"], "method": "Plane-wave PAW DFT in our DFT code, on a free-standing monolayer that repeats only in its plane, with no symmetry and no vibrations. r²SCAN+rVV10 made 90 rough relaxations in a cell of 48 sites at one k-point, from different sites, remade bonds, random moves and net spins, and from the lowest neutral shapes among 120 relaxations in the learned potential PET-MAD and in another. r²SCAN+rVV10 relaxed the lowest few at each charge in the main cell of 100 sites at Γ, and HSE06, which has no dispersion here, relaxed the lowest few of those, and each charge's shape at the next. r²SCAN+rVV10 also tried HSE06's lowest. rev-vdW-DF2 relaxed only r²SCAN+rVV10's lowest, or failing that HSE06's. Each of these three functionals has its own lattice, which is held. Forces were brought under 0.025 eV/Å. The charges from −2 to +2 were tried. The screened hybrid is a single point on HSE06's structure. It is r²SCAN with a share of exact exchange that follows the sheet's calculated screening, from 7% at short range to 100% at long range. Spin–orbit coupling is only in the values that name it, which are single points with any moment along the normal. Each listed charge's lowest state in the main cell was tested by our DFT code's search for lower electronic states. A charged cell is corrected to a lone defect by our own form of the dielectric-slab correction (after Komsa and others, Phys. Rev. X 4, 031044), with r²SCAN+rVV10's static polarisabilities and the far atoms' potentials.", "lab_check_and_known_error": "This kind missed its lab check for levels, sites and ionisation energies, and passed it for the type of doping. The levels were measured by tunnelling in Mo and W dichalcogenides on substrates, while these sheets are free, and are themselves uncertain by 0.1 to 0.35 eV. With spin–orbit shifts added, HSE06's one-electron levels missed 21 measured depths by 0.30 eV on average (14% of the gap, against a mark of 10%), mostly by being shallower, and ordered 87% of clearly different pairs rightly. Its charge transition levels missed 12 by 0.29 eV (15%), the screened hybrid's by 0.27 (14%), and both ordered only 55% rightly. HSE06 had the measured type of doping in 24 of 26 cases, and the site, shape or spin in 10 of 14, some of them measured on thicker crystals, and two hosts' ionisation energies missed by 3% on average. Before doubtful measurements were set aside those were 25 of 29, 10 of 15 and, for three hosts, 6%. No formation energy was checked against a measurement. In r²SCAN+rVV10, and mostly in Mo and W dichalcogenides, a cell about twice as large moved formation energies and levels by 0.02 eV on average (under 1% of the mean energy or gap), though a shallow carrier's can move by 0.2. In that functional VASP repeated 49 formation energies to 0.02 eV on average (0.7% of their mean size), and 99 levels to under 0.01 eV (0.3% of the gap). In 59 cases from across this kind, a search with three times the starts found an HSE06 state that was over 0.1 eV lower (4% of a typical gap) at 10 of 195 charges, by up to 0.85 eV, though at none in a Mo or W dichalcogenide.", "definitions": "A defect counts as named while its guests stay near their sites and no other atom leaves its own by most of a bond. Other defects of the same atoms, such as swaps, weren't searched in full. Charge transition levels are thermodynamic, between the lowest shapes and spins found at each charge, and include the weakly screened energy of charging a sheet in vacuum. Of the band gaps, only the screened hybrid's and G₀W₀'s have that energy too, so a level just beyond another method's edge (a negative depth) can be inside a free sheet's gap. The screened hybrid's depths can be a few tenths of an eV too large, as its gap is mostly wider than G₀W₀'s and lacks spin–orbit coupling. A substrate or a dielectric would narrow the gap, and make donors and acceptors shallower. A carrier spreads over the cell if its mean weight on the outer half of the atoms is over 60% of that on all. A charge that is only such a carrier isn't counted, and a method that doesn't hold a charge has no value for its levels. A defect that is positive at mid-gap acts as a donor, and one that is negative as an acceptor, while a neutral one may still be a deep trap. There two charges are given where a level lies within 0.1 eV, and a neutral defect's spread carrier counts as given up. The screening length is 2π times the in-plane polarisability. One-electron levels are Kohn–Sham eigenvalues above that method's valence band, aligned by the far atoms with no charge correction. They're among the ten bands on either side of the last filled one, less those that spread over the cell. Without spin or spin–orbit coupling each holds two electrons. HSE06's solid reservoirs have r²SCAN+rVV10's cells, which are scaled to its own minimum unless they hold layers, chains or molecules. In a limit that is rich in one of the host's elements, the monolayer sets the other's, and no further compound is considered. A method in which the monolayer is unstable against its elements has no such limits. Heights count from the bent sheet, and nearest atoms are in Å from the defect's middle, with z along the normal. Moments are Hirshfeld's. A small v is a vacancy.", "notes": ["N_Se(-2) fits the model of its charge poorly, so its correction is less sure.", "At the charge +2, r²SCAN+rVV10 didn't hold a further hole at the defect.", "In the screened hybrid the charge -2 is stable over less than 0.15 eV, which is within the method's error."], "host_values": {"lattice_constants_Å": {"HSE06": [4.196, 4.51], "r²SCAN+rVV10": [4.168, 4.492], "rev-vdW-DF2": [4.267, 4.393]}, "bonds_in_HSE06_Å": {"Sn–Se": [2.69, 2.82]}, "band_gap_eV": {"HSE06": 1.6, "screened hybrid": 2.19, "r²SCAN+rVV10": 1.39, "rev-vdW-DF2": 1.01, "r²SCAN+rVV10 with spin–orbit coupling": 1.3, "G₀W₀ from r²SCAN, on HSE06's structure": 2.22}, "valence_band_from_the_vacuum_eV": {"HSE06": -4.77, "screened hybrid": -5.08, "r²SCAN+rVV10": -4.65, "rev-vdW-DF2": -4.53, "r²SCAN+rVV10 with spin–orbit coupling": -4.64}, "static_screening_length_in_r²SCAN+rVV10_Å": 116.7, "carriers_trapped_by_the_perfect_sheet": {"about": "In the same cells and methods, the sheet with no defect was searched for a pair of holes or of electrons that traps itself, from joined atoms and broken bonds, and in HSE06 for a single carrier, from a few distortions. A positive depth means that they are lower trapped than in the band, and a negative one that the state is metastable. No barrier to trapping was calculated, and none of this was checked against a measurement.", "states": [{"carriers": "two electrons", "structure_in_HSE06": "Of the host's atoms, these have drawn together: Se–Sn from 3.37 to 2.87 Å, Se–Sn from 3.37 to 2.95 Å and Sn–Sn from 4.20 to 3.13 Å. Of the host's atoms, these have drawn apart: Se–Sn from 2.82 to 3.43 Å (×2). The sheet bends by 0.4 Å across the cell.", "transition": "(0/-2)", "below_the_conduction_band_eV": {"HSE06": -0.22, "screened hybrid": 0.1, "r²SCAN+rVV10": -0.31}}]}, "formation_energy_eV_per_formula_unit": {"HSE06": -0.79, "r²SCAN+rVV10": -0.65, "rev-vdW-DF2": -0.69}}, "formation_energy_when_neutral_eV": {"caution": "Some of these results are doubtful; see the notes after them.", "from N₂ gas and solid Se (P3_121)": {"HSE06": 2.91, "r²SCAN+rVV10": 2.42, "rev-vdW-DF2": 2.32}, "on the two limits": "They are lower bounds, since a guest's own compounds with the host's elements may form first, which can raise them by several eV.", "Sn-rich, with N from N₂ gas": {"HSE06": 2.12, "r²SCAN+rVV10": 1.77, "rev-vdW-DF2": 1.64}, "Se-rich, with N from N₂ gas": {"HSE06": 2.91, "r²SCAN+rVV10": 2.42, "rev-vdW-DF2": 2.32}, "notes_on_the_results": {"caution": ["In rev-vdW-DF2 a carrier spreads over the cell, unlike in HSE06."]}}, "charge_with_the_Fermi_level_at_mid_gap": {"HSE06": "-1", "screened hybrid": "-1", "r²SCAN+rVV10": "-1", "rev-vdW-DF2": "-1"}, "charges_stable_within_the_gap": {"HSE06": [1, -1], "screened hybrid": [1, 0, -1, -2]}, "charge_transition_levels": [{"transition": "(+1/0)", "caution": "Some of these results are doubtful; see the notes after them.", "from_the_vacuum_eV": {"HSE06": -4.36, "screened hybrid": -4.49, "r²SCAN+rVV10": -4.54, "rev-vdW-DF2": -4.62, "r²SCAN+rVV10 with spin–orbit coupling": -4.55}, "above_the_valence_band_eV": {"HSE06": 0.42, "screened hybrid": 0.59, "r²SCAN+rVV10": 0.11, "rev-vdW-DF2": -0.08, "r²SCAN+rVV10 with spin–orbit coupling": 0.09}, "below_the_conduction_band_eV": {"HSE06": 1.18, "screened hybrid": 1.6, "r²SCAN+rVV10": 1.27, "rev-vdW-DF2": 1.1, "r²SCAN+rVV10 with spin–orbit coupling": 1.21}, "notes_on_the_results": {"caution": ["In rev-vdW-DF2 a carrier spreads over the cell, unlike in HSE06. In HSE06 the charge 0 is never the lowest (negative U)."]}}, {"transition": "(0/-1)", "caution": "Some of these results are doubtful; see the notes after them.", "from_the_vacuum_eV": {"HSE06": -4.45, "screened hybrid": -4.47, "r²SCAN+rVV10": -4.38, "rev-vdW-DF2": -4.34, "r²SCAN+rVV10 with spin–orbit coupling": -4.39}, "above_the_valence_band_eV": {"HSE06": 0.33, "screened hybrid": 0.61, "r²SCAN+rVV10": 0.27, "rev-vdW-DF2": 0.19, "r²SCAN+rVV10 with spin–orbit coupling": 0.26}, "below_the_conduction_band_eV": {"HSE06": 1.27, "screened hybrid": 1.58, "r²SCAN+rVV10": 1.12, "rev-vdW-DF2": 0.82, "r²SCAN+rVV10 with spin–orbit coupling": 1.05}, "notes_on_the_results": {"caution": ["In rev-vdW-DF2 a carrier spreads over the cell, unlike in HSE06. In HSE06 the charge 0 is never the lowest (negative U)."]}}, {"transition": "(-1/-2)", "from_the_vacuum_eV": {"HSE06": -3.04, "screened hybrid": -3.11, "r²SCAN+rVV10": -3.12, "rev-vdW-DF2": -3.16, "r²SCAN+rVV10 with spin–orbit coupling": -3.13}, "above_the_valence_band_eV": {"HSE06": 1.74, "screened hybrid": 1.98, "r²SCAN+rVV10": 1.54, "rev-vdW-DF2": 1.37, "r²SCAN+rVV10 with spin–orbit coupling": 1.52}, "below_the_conduction_band_eV": {"HSE06": -0.14, "screened hybrid": 0.21, "r²SCAN+rVV10": -0.15, "rev-vdW-DF2": -0.36, "r²SCAN+rVV10 with spin–orbit coupling": -0.22}, "notes_on_the_results": {"caution": ["In HSE06 and the screened hybrid the perfect sheet's own level for trapped electrons is deeper than this one or within 0.2 eV of it, so in this step the defect holds them little better, if at all."]}}, {"transition": "(+1/-1)", "from_the_vacuum_eV": {"HSE06": -4.4, "screened hybrid": -4.48, "r²SCAN+rVV10": -4.46, "rev-vdW-DF2": -4.48, "r²SCAN+rVV10 with spin–orbit coupling": -4.47}, "above_the_valence_band_eV": {"HSE06": 0.37, "screened hybrid": 0.6, "r²SCAN+rVV10": 0.19, "rev-vdW-DF2": 0.05, "r²SCAN+rVV10 with spin–orbit coupling": 0.17}, "below_the_conduction_band_eV": {"HSE06": 1.23, "screened hybrid": 1.59, "r²SCAN+rVV10": 1.2, "rev-vdW-DF2": 0.96, "r²SCAN+rVV10 with spin–orbit coupling": 1.13}}], "agreement_of_the_methods": "HSE06, r²SCAN+rVV10 and rev-vdW-DF2 agree on the sign of the formation energy from the elements, and span 0.59 eV, or 20% of the largest. HSE06, screened hybrid, r²SCAN+rVV10 and rev-vdW-DF2 agree on its charge at mid-gap. From the vacuum, the 4 functionals' (+1/0) levels span 0.26 eV, or 16% of HSE06's gap. From the vacuum, the 4 functionals' (0/-1) levels span 0.13 eV, or 8% of HSE06's gap. From the vacuum, the 4 functionals' (-1/-2) levels span 0.12 eV, or 8% of HSE06's gap. From the vacuum, the 4 functionals' (+1/-1) levels span 0.08 eV, or 5% of HSE06's gap.", "states": [{"charge": 1, "method": "HSE06", "net_spin_μB": 0, "structure": "One Sn lies 0.12 Å inwards and 1.07 Å sideways from a site of Sn, with 1 N at 2.19 Å and 2 Se at 2.73 and 2.78 Å. One Sn lies 0.07 Å inwards and 1.32 Å sideways from a site of Sn, with 1 N at 2.22 Å and 2 Se at 2.70 and 2.78 Å. From it, that site's other neighbours are 1 Se at 4.27 Å. One N lies 0.71 Å inwards and 1.06 Å sideways from a site of Se, with 4 Sn at 2.16, 2.20 (×2) and 2.22 Å. From it, that site's other neighbours are 1 Sn at 4.40 Å. Of the host's atoms, these have drawn together: Se–Sn from 3.37 to 2.68 Å, Se–Sn from 3.37 to 2.86 Å and Se–Sn from 3.37 to 2.91 Å. Of the host's atoms, these have drawn apart: Se–Sn from 2.82 to 3.62 Å. The sheet bends by 0.5 Å across the cell.", "Bader_charges_e": ["Sn +1.00", "Sn +1.00", "N -1.62"], "one_electron_levels_in_the_gap_eV": {"HSE06": ["1.29: empty, 48% on Sn, 47% on Se, 5% on N"], "r²SCAN+rVV10 with spin–orbit coupling": ["0.89 (×2): empty"]}, "charge_correction_eV": 0.41, "nearest_atoms": ["Sn 1.67 1.86 1.04", "Sn -0.91 -0.90 1.11", "N 0.89 0.00 0.17", "Sn 2.43 -1.51 0.16", "Sn 0.35 0.35 -1.94", "Se -1.88 -1.36 -1.37", "Se 2.23 3.02 -1.37", "Se 4.07 0.49 0.90", "Se 0.61 -3.23 0.99", "Se -4.03 -3.81 1.28", "Sn -2.12 2.93 1.48", "Se 4.36 5.29 1.23", "Se 0.24 5.34 1.18", "Se 2.55 -1.48 -2.39", "Se -4.03 0.94 1.21", "Se -1.79 2.98 -1.17", "Sn -3.97 -4.01 -1.36", "Sn 4.32 4.95 -1.43", "Sn -6.01 -1.91 1.46"], "next_states_found": [{"higher_by_eV": {"HSE06": 0.36}, "net_spin_μB": 0, "structure": "One N lies 0.12 Å inwards and 0.52 Å sideways from a site of Se, with 3 Sn at 2.02 and 2.15 (×2) Å. Around a taken site of Se, Sn–Sn has closed from 4.20 to 3.38 Å, Sn–Sn has closed from 4.20 to 3.39 Å and Sn–Sn has closed from 4.20 to 3.49 Å. Of the host's atoms, these have drawn together: Se–Sn from 3.37 to 2.87 Å and Se–Sn from 3.37 to 2.88 Å. The sheet bends by 0.2 Å across the cell."}]}, {"charge": 0, "method": "HSE06", "net_spin_μB": 1, "structure": "One N lies 0.39 Å inwards and 0.43 Å sideways from a site of Se, with 3 Sn at 2.05 and 2.14 (×2) Å. Around a taken site of Se, Sn–Sn has closed from 4.20 to 3.41 Å and Sn–Sn has closed from 4.20 to 3.53 Å (×2).", "largest_moments_μB": ["Sn 0.31", "N 0.12", "Se 0.10", "Se 0.10", "Se 0.06", "Se 0.06"], "Bader_charges_e": ["N -1.55"], "one_electron_levels_in_the_gap_eV": {"HSE06": ["0.54: down, empty, 46% on Sn, 44% on Se, 11% on N"], "r²SCAN+rVV10 with spin–orbit coupling": ["0.26: empty"]}, "nearest_atoms": ["N 0.00 0.00 0.88", "Sn 0.00 -0.68 -1.05", "Sn 1.71 1.17 1.42", "Sn -1.71 1.17 1.42", "Sn -2.05 -3.05 1.45", "Sn 2.06 -3.06 1.46", "Se -2.07 1.77 -1.25", "Se 2.08 1.77 -1.24", "Se 1.99 -2.57 -1.21", "Se -1.98 -2.57 -1.22", "Se 0.00 4.05 1.17", "Se 4.15 -0.50 1.23", "Se -4.14 -0.50 1.23"], "next_states_found": [{"higher_by_eV": {"HSE06": 0.09}, "net_spin_μB": 1, "structure": "One Sn lies 1.31 Å sideways from a site of Sn, with 1 N at 2.22 Å and 2 Se at 2.70 and 2.82 Å. From it, that site's other neighbours are 1 Se at 4.27 Å. One N lies 0.63 Å inwards and 1.01 Å sideways from a site of Se, with 4 Sn at 2.19 (×2) and 2.22 (×2) Å. From it, that site's other neighbours are 1 Sn at 4.31 Å. Around a taken site of Se, Sn–Sn has closed from 4.20 to 3.58 Å. Those two sites are 3.37 Å apart. Of the host's atoms, these have drawn together: Se–Sn from 3.37 to 2.82 Å. The sheet bends by 0.4 Å across the cell."}, {"higher_by_eV": {"HSE06": 0.15}, "net_spin_μB": 1, "structure": "One Sn lies 1.13 Å sideways from a site of Sn, with 1 N at 2.25 Å and 2 Se at 2.71 and 3.06 Å. From it, that site's other neighbours are 1 Se at 4.09 Å. One N lies 0.58 Å inwards and 0.26 Å sideways from a site of Se, with 4 Sn at 2.16, 2.23, 2.25 and 2.30 Å. Around a taken site of Se, Sn–Sn has closed from 4.20 to 3.34 Å and Sn–Sn has closed from 4.20 to 3.60 Å. Those two sites are 3.36 Å apart."}]}, {"charge": -1, "method": "HSE06", "net_spin_μB": 0, "structure": "One N lies 0.56 Å inwards and 0.35 Å sideways from a site of Se, with 3 Sn at 2.09 and 2.12 (×2) Å. Around a taken site of Se, Sn–Sn has closed from 4.20 to 3.32 Å and Sn–Sn has closed from 4.20 to 3.57 Å (×2).", "Bader_charges_e": ["N -1.60"], "one_electron_levels_in_the_gap_eV": {"HSE06": [], "r²SCAN+rVV10 with spin–orbit coupling": []}, "charge_correction_eV": 0.46, "nearest_atoms": ["N 0.00 0.00 0.56", "Sn 0.00 -0.57 -1.45", "Sn -1.66 1.15 1.20", "Sn 1.66 1.16 1.20", "Sn 2.06 -2.96 1.35", "Sn -2.06 -2.96 1.35", "Se 2.13 1.93 -1.43", "Se -2.13 1.93 -1.43", "Se 2.07 -2.62 -1.30", "Se -2.07 -2.62 -1.30", "Se 0.00 4.10 1.10"], "next_states_found": [{"higher_by_eV": {"HSE06": 0.04}, "net_spin_μB": 0, "structure": "One Sn lies 0.05 Å inwards and 1.09 Å sideways from a site of Sn, with 1 N at 2.26 Å and 2 Se at 2.70 and 2.98 Å. From it, that site's other neighbours are 1 Se at 4.05 Å. One N lies 0.61 Å inwards and 0.27 Å sideways from a site of Se, with 4 Sn at 2.16, 2.22, 2.26 and 2.30 Å. Around a taken site of Se, Sn–Sn has closed from 4.20 to 3.33 Å and Sn–Sn has closed from 4.20 to 3.61 Å. Those two sites are 3.37 Å apart."}]}, {"charge": -2, "method": "HSE06", "net_spin_μB": 1, "structure": "One Sn lies 0.22 Å beyond the sheet's outer plane of atoms, with 1 N at 2.20 Å, 1 Se at 2.73 Å and 1 Sn at 3.12 Å. One N lies 0.62 Å inwards and 0.42 Å sideways from a site of Se, with 4 Sn at 2.17, 2.20 (×2) and 2.25 Å. Around a taken site of Se, Sn–Sn has closed from 4.20 to 3.43 Å and Sn–Sn has closed from 4.20 to 3.68 Å. A site of Sn is empty, and around it Se–Se is 3.91, 4.03 and 4.49 Å, against 3.95 and 4.20 Å in the perfect sheet. Those two sites are 3.37 Å apart. Of the host's atoms, these have drawn together: Se–Sn from 3.37 to 2.90 Å and Se–Sn from 3.37 to 2.96 Å. The sheet bends by 0.2 Å across the cell.", "largest_moments_μB": ["Sn 0.38", "Sn 0.21", "Se 0.06"], "Bader_charges_e": ["Sn +0.69", "N -1.62"], "one_electron_levels_in_the_gap_eV": {"HSE06": ["0.67: up, filled, 69% on Sn, 28% on Se", "1.45: down, empty, 70% on Sn, 27% on Se"], "r²SCAN+rVV10 with spin–orbit coupling": ["0.59: filled", "1.17: empty"]}, "charge_correction_eV": 1.77, "nearest_atoms": ["Sn 0.20 -0.16 1.81", "N 0.89 1.60 0.68", "Se -0.90 -1.01 -0.54", "Sn 0.97 0.92 -1.37", "Sn 2.63 2.79 1.34", "Sn -0.80 2.98 1.26", "Se -3.30 -3.52 1.51", "Sn 2.98 -1.56 1.65", "Se 1.19 -3.63 1.47", "Se -3.13 1.28 1.36", "Se 3.07 3.46 -1.26", "Se -1.12 3.52 -1.38", "Se 3.02 -1.05 -0.99", "Sn -3.03 0.68 -1.22", "Sn -3.15 -3.64 -1.13", "Sn 1.02 -3.65 -1.18", "Se 5.10 1.18 1.30", "Sn -5.23 -1.54 1.61"]}], "lowest_neutral_shapes_of_the_search": [{"method": "r²SCAN+rVV10, roughly, in the small cell", "above_the_lowest_eV": 0.0, "net_spin_μB": 1, "structure": "One N lies 0.39 Å inwards and 0.39 Å sideways from a site of Se, with 3 Sn at 2.06 and 2.15 (×2) Å. Around a taken site of Se, Sn–Sn has closed from 4.17 to 3.39 Å and Sn–Sn has closed from 4.23 to 3.57 Å (×2)."}, {"method": "r²SCAN+rVV10, roughly, in the small cell", "above_the_lowest_eV": 0.14, "net_spin_μB": 1, "structure": "One Sn lies 1.20 Å sideways from a site of Sn, with 1 N at 2.22 Å and 2 Se at 2.69 and 2.88 Å. From it, that site's other neighbours are 1 Se at 4.03 Å. One N lies 0.54 Å inwards and 0.99 Å sideways from a site of Se, with 4 Sn at 2.19 (×2), 2.22 and 2.25 Å. From it, that site's other neighbours are 1 Sn at 4.25 Å. Around a taken site of Se, Sn–Sn has closed from 4.23 to 3.58 Å. Those two sites are 3.35 Å apart. Of the host's atoms, these have drawn together: Se–Sn from 3.36 to 2.86 Å. The sheet bends by 0.3 Å across the cell."}, {"method": "r²SCAN+rVV10, roughly, in the small cell", "above_the_lowest_eV": 0.15, "net_spin_μB": 1, "structure": "One Sn lies 0.04 Å beyond the sheet's outer plane of atoms, with 1 N at 2.21 Å and 2 Se at 2.70 and 2.91 Å. One N lies 0.60 Å inwards and 0.54 Å sideways from a site of Se, with 4 Sn at 2.21 (×2) and 2.23 (×2) Å. Around a taken site of Se, Sn–Sn has closed from 4.17 to 3.46 Å, Sn–Sn has closed from 4.23 to 3.66 Å and Sn–Sn has closed from 4.23 to 3.68 Å. A site of Sn is empty, and around it Se–Se is 4.00, 4.16 and 4.45 Å, against 3.90 and 4.17 Å in the perfect sheet. Those two sites are 3.35 Å apart. Of the host's atoms, these have drawn together: Se–Sn from 3.36 to 2.86 Å, Se–Sn from 3.36 to 2.88 Å and Se–Sn from 3.36 to 2.91 Å. The sheet bends by 0.3 Å across the cell."}, {"method": "r²SCAN+rVV10, roughly, in the small cell", "above_the_lowest_eV": 0.2, "net_spin_μB": 1, "structure": "One N lies 0.43 Å inwards and 0.23 Å sideways from a site of Se, with 4 Sn at 2.10, 2.25, 2.31 and 2.33 Å. Around a taken site of Se, Sn–Sn has closed from 4.17 to 3.37 Å, Sn–Sn has closed from 4.23 to 3.54 Å and Sn–Sn has closed from 4.23 to 3.70 Å. Of the host's atoms, these have drawn apart: Se–Sn from 2.81 to 3.82 Å."}], "run_times": ["r²SCAN+rVV10 single point in our DFT code (48 atoms): 23 s on 4 vCPUs (AMD EPYC).", "r²SCAN+rVV10 rough relaxations of the search, up to eight in turn, in our DFT code, 17 runs (48 atoms): 96 to 2,934 s each on 4 vCPUs (AMD EPYC, Intel Xeon).", "relaxations with a learned potential, and not DFT (48 atoms): 10 s on one shared H100.", "relaxations with the learned potential PET-MAD, and not DFT (48 atoms): 165 s on 16 vCPUs (AMD EPYC).", "r²SCAN+rVV10 single point in our DFT code, 6 runs (100 atoms): 50 to 211 s each on 16 vCPUs (AMD EPYC, Intel Xeon).", "r²SCAN+rVV10 relaxation in our DFT code, 13 runs (100 atoms): 138 to 898 s each on 16 vCPUs (AMD EPYC, Intel Xeon).", "HSE06 single point in our DFT code (100 atoms): 19 s on one H200.", "HSE06 relaxation in our DFT code, 9 runs (100 atoms): 342 to 1,491 s each on 16 vCPUs (AMD EPYC, Intel Xeon).", "HSE06 relaxation in our DFT code, 5 runs (100 atoms): 16 to 25 s each on one H200.", "HSE06 search for a lower electronic state in our DFT code, 3 runs (100 atoms): 43 to 54 s each on one H200.", "r²SCAN+rVV10 search for a lower electronic state in our DFT code, 6 runs (100 atoms): 173 to 524 s each on 16 vCPUs (AMD EPYC, Intel Xeon).", "screened hybrid single point in our DFT code (100 atoms): 42 s on one H200.", "screened hybrid single point with a search for a lower electronic state in our DFT code, 2 runs (100 atoms): 61 to 134 s each on one H200.", "rev-vdW-DF2 single point in our DFT code (100 atoms): 72 s on 16 vCPUs (Intel Xeon).", "rev-vdW-DF2 relaxation with a search for a lower electronic state in our DFT code, 4 runs (100 atoms): 99 to 707 s each on 16 vCPUs (AMD EPYC, Intel Xeon).", "r²SCAN+rVV10 spin–orbit single point in our DFT code (100 atoms): 14 s on one H200.", "r²SCAN+rVV10 spin–orbit single point with a search for a lower electronic state in our DFT code, 3 runs (100 atoms): 14 to 37 s each on one H200.", "HSE06 search for a lower electronic state in our DFT code, in which at least one calculation stopped for want of memory, 2 runs (100 atoms): 1,190 to 2,169 s each on 16 vCPUs (AMD EPYC, Intel Xeon).", "HSE06 search for a lower electronic state in our DFT code, 3 runs (100 atoms): 57 to 69 s each on one H100.", "screened hybrid single point with a search for a lower electronic state in our DFT code, 2 runs (100 atoms): 70 to 176 s each on one H100.", "r²SCAN+rVV10 spin–orbit single point with a search for a lower electronic state in our DFT code (100 atoms): 49 s on one H100."]}